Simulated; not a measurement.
{"formula": "GdPt", "space_group": "Pnma", "property": "magnetic ground state among collinear orders", "method": {"name": "r²SCAN", "program": "dft", "known_error": "On compounds whose moments are Gd's in our tests, it told rightly whether a magnet has a net moment or is an antiferromagnet in 74 of 88, and gave a net moment to 14 of the 68 antiferromagnets. Its competing phases and elements may have used one too. Put on one zero, their energies agreed within 0.13 meV per atom in nine of ten, but about one magnetic run in fifty ended in another state."}, "notes": ["The moments are spins alone, and a site's is that within a sphere whose radius is about 0.4 of its atom's shortest bond.", "The values with spin–orbit coupling rest on a further run, with no atom moved and the spins started along c. All the others leave it out.", "The polarisation is averaged over about 0.1 eV.", "r²SCAN can choose the wrong magnetic order in a metal."], "caution": "Some of these results are doubtful; see the notes after them.", "values": {"magnetic_order": "ferromagnetic", "kind_of_order_is_decided_in_this_method": true, "net_moment_μB_per_formula_unit": 7.29, "magnetisation_T": 1.88, "site_moments_μB": {"Gd": 7.08, "Pt": -0.05}, "spin_polarisation_at_fermi_level_percent": 9, "with_spin_orbit": {"sizes_of_spin_moments_μB": {"Gd": 7.04}, "net_spin_moment_μB_per_formula_unit": 7.2}, "without_it_on_the_same_k_points": {"sizes_of_spin_moments_μB": {"Gd": 7.07}, "net_spin_moment_μB_per_formula_unit": 7.25}, "list_of_orders": [{"order": "parallel spins", "energy_meV_per_magnetic_atom": 0}, {"order": "spins opposed in half of the Gd–Gd pairs at 3.72 Å, 3/4 at 3.79 Å and none at 4.49 Å", "energy_meV_per_magnetic_atom": 4.6}, {"order": "spins opposed in all of the Gd–Gd pairs at 3.72 Å, half at 3.79 Å and none at 4.49 Å", "energy_meV_per_magnetic_atom": 4.6}, {"order": "spins opposed in half of the Gd–Gd pairs at 3.72 Å, half at 3.79 Å and none at 4.49 Å", "energy_meV_per_magnetic_atom": 5.7}]}, "measured": ["The measured magnetic order is ferromagnetic, at 2 K, by magnetisation and heat capacity, on a composite that is mostly GdPtIn (de Freitas et al., ACS Omega, 2025).", "The measured net moment is 6.7 μB per formula unit, at 4.2 K, from the spontaneous magnetisation (from the paper “Magnetic properties and structures and equiatomic rare earth-platinum compounds RPt (R = Gd, Tb, Dy, Ho, Er, Tm)”).", "A real order can be non-collinear, or repeat over a longer distance than any of the few arrangements that are calculated.", "A measured moment includes the orbital part, which a calculation without spin–orbit coupling leaves out.", "Measured: net moment 3.35 μB/atom (at 4.2 K, from the spontaneous magnetisation).", "Measured: saturation moment per atom 3.35 μB (polycrystal, 4.2 K, spontaneous magnetization)."], "structure": {"cell": {"a": 7.174, "b": 4.492, "c": 5.612}, "sites": [["Gd", "4c", 0.1824, 0.25, 0.1408], ["Pt", "4c", 0.0442, 0.25, 0.6548]], "relaxed_in": "r²SCAN", "starting_structure": "a measured one from the Crystallography Open Database"}, "ground_state": {"method": "r²SCAN", "program": "dft", "energy_above_hull_meV_per_atom": 0}, "notes_on_the_results": {"notes": ["By their coarse meshes of k-points, the list's energies can be several meV off.", "This is the lowest state found from 14 collinear starts. The list's distances and energies, per Gd, are from rougher runs with fewer k-points, on the structure relaxed from parallel spins. With the two compared states relaxed and with the full k-points, the best other state lies 4.0 meV per Gd higher. The list leaves out further states, from +5.9 up."]}}